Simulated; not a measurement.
{"formula": "Ba2MgSi2O7", "space_group": "C2/c", "property": "point defect", "of": {"defect": "F on O's site", "site": ["O", "8f", 0.1105, 0.1337, 0.132]}, "method": {"name": "r²SCAN supercell at one k-point, searched from several starting structures in PBEsol, corrected for its size, and set against HSE06's band edges", "program": "VASP 6.6.1, with our DFT code for the band edges and the permittivity, and pydefect 0.10.1 for the correction"}, "notes": ["The remaining notes are on the crystal's structure and ground state.", "The gap in r²SCAN is typically 20 to 30% too narrow, by our tests."], "caution": "Some of these results are doubtful; see the notes after them.", "structure": {"cell": {"a": 8.429, "b": 10.739, "c": 8.463, "beta": 110.77}, "sites": [["Ba", "8f", 0.2264, 0.0437, 0.4742], ["Mg", "4e", 0, 0.7417, 0.25], ["Si", "8f", 0.1145, 0.2835, 0.1367], ["O", "4e", 0, 0.3343, 0.25], ["O", "8f", 0.0291, 0.3523, 0.9551], ["O", "8f", 0.1105, 0.1337, 0.132], ["O", "8f", 0.1983, 0.1567, 0.7673]], "relaxed_in": "r²SCAN", "starting_structure": "a calculated one from the Materials Project"}, "values": {"host_band_gap_eV": 6.25, "stable_charges": null, "transition_levels": [{"charges": "+1/0", "above_valence_band_eV": null, "below_conduction_band_eV": null}, {"charges": "0/-1", "above_valence_band_eV": null, "below_conduction_band_eV": null}], "formation_energy_with_fermi_level_at_valence_band_top_eV": {"+1": -3.12, "0": null, "-1": 7.08}, "formation_energy_with_fermi_level_in_mid_gap_eV": 0.01, "growth_for_these_energies": {"favours_the_defect": "most", "chemical_potentials_from_elements_at_0_K_eV": {"F": -5.05, "O": -4.59}, "in_equilibrium_with": ["elemental Si", "solid BaF₂ from the Materials Project", "solid BaSi₂O₅ from the Materials Project", "solid Mg₅Si₂O₈F₂ from the Materials Project"]}, "unpaired_electrons": {"+1": 0, "0": 1, "-1": 0}}, "ground_state": {"method": "r²SCAN", "program": "our DFT code", "energy_above_hull_meV_per_atom": 0, "magnetic_order": "none"}, "notes_on_the_results": {"notes": ["Charges from +1 to −1 were calculated, in a supercell of 72 atoms whose images lie 9.6 Å apart. There, at one mean-value k-point, away from Γ, VASP relaxed 13 defect structures with PBEsol, and then, with r²SCAN, the best at each charge that the defect held. A relaxation stops, often at its first step in the second functional, once it is predicted to gain under 4 meV more in the first or 8 meV in the second, and that gain is counted. One that runs out of steps may have up to 50 meV left. The size correction (after Kumagai and Oba) uses a static permittivity of 7.3 to 9.7 by axis. Of three sites it is on the one that is lowest at a charge of +1, by 0.34 and 1.24 eV in PBEsol. Its other charges were started only there, and on another site its levels may differ. Of the four sites that O has, only three were calculated.", "Aligned by the mean electrostatic potential, HSE06's valence-band top lies 0.81 eV below r²SCAN's, and its conduction-band bottom 0.25 eV above r²SCAN's, whose gap is 5.19 eV with the supercell's settings. Unless it is said below, a deep level stays put while those edges move, so its depth changes by that edge's shift.", "The charges' crossing (+1/−1) lies 5.10 eV above the valence-band top.", "At a charge of +1, it has 1 Si at 1.67 Å, where O had 1 Si at 1.61 Å. At a charge of −1, it has 2 O at 2.40 to 2.88 Å, 3 Ba at 2.41 to 2.57 Å and 1 Mg at 2.74 Å, where O had 1 Si at 1.61 Å and 1 Ba at 2.70 Å (of which 1 Si is now 3.24 Å away), and lies 1.7 Å off the site. At a charge of 0 the defect has the localised electron. 33% of its orbital is on one Si, with 31% in all on two O and 17% on one F nearby. The Si's 3 bonds to O, of 1.59 to 1.62 Å, lengthen by between 0.05 and 0.08 Å, and its bond to F, of 1.67 Å, lengthens by 0.36 Å. The Si moves 0.26 Å relative to those neighbours.", "The following capture's numbers are only for information, and aren't settled, since the energy of one of its two charges isn't. At a charge of 0 the defect can capture a hole from the valence-band top, which frees 4.91 eV. The atoms then move, by 4.2 amu^½ Å in mass-weighted distance, and give 3.02 eV to phonons, so the emission peaks at 1.89 eV. Of that relaxation, 0.40 eV is the correction for the cell's size, mostly for the ions' polarisation beyond it. The motion and its forces are only those within the cell. By the forces that set off that motion, the phonons' mean energy is 52 meV, and so the Huang–Rhys factor is 58. That makes the band 0.93 eV wide at half its height in the cold, and 1.07 eV at 300 K. The two states' parabolas cross 0.30 eV up, which is the classical barrier to capture without light. Any error in HSE06's gap passes into these energies.", "At a charge of 0 the electron is loosely trapped. In our tests such ones came out up to 1.1 eV deeper than in HSE06, so that charge's energy and levels aren't settled.", "These numbers aren't settled, and are only for information. The charges that came out stable are +1, 0 and −1. With the Fermi level at the valence-band top, the formation energy came out at 1.79 eV at a charge of 0. A localised carrier's energy is from an orbital of the distorted cell without it, and moves with its band edge from r²SCAN to HSE06. Counted from the valence-band top, the runs put the level (+1/0) at 4.91 eV and the level (0/−1) at 5.28 eV.", "F₂ and O₂ are taken as no richer than at 1000 K and 1 bar, and all else is at 0 K. With the Fermi level less than 3.12 eV above the valence-band top its energy is below zero, so it would form until it had pushed the Fermi level back.", "Only the nearest neighbours are listed, so longer bonds may be left out. HSE06 often makes so wide a gap too narrow, by a few tenths of an eV or, in the widest, by over 2 eV, so levels may lie further from one edge or both than is given, and one just inside the true gap may be missed. The edges' error also passes into the formation energies of charged states, and of those with a shallow or localised carrier.", "Another form of this crystal is 1 meV per atom lower, so this one may be unstable to a distortion that this supercell can't hold."], "on_the_method": {"known_error": "Twenty donors' levels were 0.15 eV from measured ones on average, but the seven deeper than 0.1 eV were 0.4 off and the worst 1.4; formation energies were 0.5 eV off for Schottky and Frenkel pairs, nearly all in halides, and a like calculation of neutral oxygen vacancies was 0.8 eV off."}}, "run_times": {"this_property": ["Our DFT code, r²SCAN single point (24 atoms, 30 k-points): 12 s on 4 vCPUs (AMD EPYC).", "Our DFT code, HSE06 single point with band energies (24 atoms, 18 k-points, bands at 1 k-point): 72 s on 16 vCPUs (AMD EPYC).", "Our DFT code, r²SCAN single point with band energies (24 atoms, 63 k-points, bands at 4 k-points): 9 s on 16 vCPUs (AMD EPYC).", "Our DFT code, r²SCAN DFPT Γ-point phonons, permittivity and Born charges with their ground state (24 atoms, 30 k-points, further k-points of its own for the field's response): 49 s on 16 vCPUs (AMD EPYC).", "pydefect, finite-size charge corrections, 19 runs: 2 to 4 s each on 4 vCPUs (AMD EPYC), summing to 46 s.", "Its runs, timed or not, include those on the perfect crystal, and any on an element, but not those behind its hull of competing phases."]}}